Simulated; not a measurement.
{"formula": "Ti2Fe2Zn", "space_group": "Immm", "property": "Bader charges", "method": {"name": "r²SCAN, with Bader's analysis of the density", "program": "our DFT code", "known_error": "In our tests on over 100 crystals, our DFT code's and VASP's mean charges of an element differed by 0.01 e in the median, and by about 0.3 e at most, in perchlorates, where our DFT code's match a calculation with all the electrons."}, "notes": ["A Bader charge is not an oxidation state: in a salt it's usually smaller, and in an alloy it also counts how the atoms share the space.", "Our own script averages the atoms' charges, and gives any maximum of the density on a bond between two like atoms of a non-metal or metalloid to those atoms.", "Electrons between the atoms, as in an electride, count as an atom's unless the density has a maximum there.", "The remaining notes are on the crystal's structure and ground state.", "r²SCAN puts the magnetic metals Cr, Fe and Co too low in energy beside many of their compounds, so one that has been made can seem unstable, most of all where that element is among its competing phases.", "r²SCAN can give a metal moments that are too large, or that the real one lacks, and can choose the wrong order."], "values": {"mean_charges_e": {"Ti": 1.23, "Fe": -1.01, "Zn": -0.43}, "mean_basin_volumes_Å3": {"Ti": 11.2, "Fe": 16.8, "Zn": 15.3}}, "structure": {"cell": {"a": 4.031, "b": 5.023, "c": 7.055}, "sites": [["Ti", "4i", 0, 0, 0.2972], ["Fe", "4g", 0, 0.2817, 0], ["Zn", "2b", 0, 0.5, 0.5]], "relaxed_in": "r²SCAN", "starting_structure": "a guess, made by putting other elements into a structure that a learned potential had relaxed, and scaling its cell"}, "ground_state": {"method": "r²SCAN", "program": "our DFT code", "energy_above_hull_meV_per_atom": 243, "magnetic_order": "ferrimagnetic"}, "run_times": {"this_property": ["Our DFT code, r²SCAN single point with Bader charges (5 atoms, 1,296 k-points, spin-polarised): 91 s on 4 vCPUs (AMD EPYC)."]}}